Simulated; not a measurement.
{"formula": "ZrRhAu2", "space_group": "I4/mmm", "property": "Mössbauer parameters", "of": {"nucleus": "197Au"}, "method": {"name": "r²SCAN", "program": "dft", "known_error": "Those of linear gold(I) were 11 to 38% too small, and those of square-planar gold(III) up to 1.9 mm/s off, most of all where the measured one is near zero."}, "notes": ["Spin–orbit coupling is left out, which can move the gradients at and beside Au. In our tests it moved some heavy elements' by next to nothing, and Bi's in Bi₂Se₃ by over half."], "structure": {"cell": {"a": 3.903, "c": 8.92}, "sites": [["Zr", "2a", 0, 0, 0], ["Rh", "2b", 0, 0, 0.5], ["Au", "4d", 0, 0.5, 0.25]], "relaxed_in": "r²SCAN", "starting_structure": "a calculated one from the Alexandria database"}, "values": {"sites": {"Au": {"isomer_shift_mm_per_s": null, "quadrupole_splitting_mm_per_s": -0.74, "Vzz_1e21_V_per_m2": -6.98, "asymmetry": 0, "Vzz_axis": "along c"}}}, "ground_state": {"method": "r²SCAN", "program": "dft", "energy_above_hull_meV_per_atom": 5, "magnetic_order": "none"}, "notes_on_the_results": {"notes": ["The parameters are for atoms at rest. Velocities are for the γ ray of 77.3 keV. The splitting has the sign of eQVzz, for the ground level's tabulated quadrupole moment Q of +547 mb (Stone, IAEA, INDC(NDS)-0833, 2021).", "At Au the isomer shift comes out as +2.14 mm/s.", "By Löwdin's projections in the DFT code, Au's d orbitals hold 9.60 electrons, and dxy + dx²−y² − (dxz + dyz)/2 − dz² is 0.00, with z along the axis of Vzz. These counts move charge from anions to cations, so they compare only between sites with like neighbours, and to about 0.03 electron. A positive imbalance makes Vzz more positive, but uneven p orbitals, which aren't counted, often outweigh it.", "The isomer shift is against a source in Pt, from the density at the nucleus by a straight line that is fitted to the measured shifts of 12 sites. It misses those by nearly a fifth of their range, so the shift isn't given as a value."]}, "run_times": {"this_property": ["r²SCAN single point with electric field gradients (4 atoms, 16,000 k-points): 1.8 min on 4 vCPUs (Intel Xeon).", "r²SCAN single point with electric field gradients on a coarser k-mesh as a check (4 atoms, 6,561 k-points): 24 s on 4 vCPUs (Intel Xeon).", "r²SCAN single point (4 atoms, 3,200 k-points): 23 s on 4 vCPUs (Intel Xeon).", "Together these used 10 vCPU-minutes."]}}